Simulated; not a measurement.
{"formula": "MgHgCd2S4", "space_group": "I-42m", "property": "surface energy and band edges", "of": {"face": "(1 0 1)", "termination": "half a plane of Hg, with S at 0.71 Å beneath it as cut"}, "method": {"name": "r²SCAN+rVV10 on a slab, with HSE06 for the band edges that are marked so", "program": "dft", "known_error": "In our tests on ten faces, ionisation energies were on average 0.4 eV off in HSE06 and 0.8 in r²SCAN, and up to 1.1 and 1.7 too low (MgO), and seven faces' affinities 0.3 and 0.4 eV off on average, and up to 0.9 and 1.2; the surface energy is untested."}, "notes": ["The band edges are the crystal's own, and leave out the face's states in the gap.", "The cut leaves half of one plane on each side, and a face that ends in a whole plane can have very different values.", "The cut breaks 5.3 Cd–S (2.53 Å) and 5.3 Hg–S (2.56 Å) bonds per nm², for the two new faces together.", "The slab is bare and stoichiometric. A learned potential (PET-OMat) chose its cut and starting positions, from which r²SCAN+rVV10 relaxed it, with its middle held. A reconstruction may have been missed.", "The values leave out spin–orbit coupling.", "The remaining notes are on the crystal's structure and ground state.", "The gap in r²SCAN+rVV10 is typically 20 to 30% too narrow, by our tests."], "caution": "Some of these results are doubtful; see the notes after them.", "values": {"surface_energy_J_per_m2": 0.73, "ionisation_energy_eV": 6.73, "electron_affinity_eV": 5.14, "ionisation_energy_hse06_eV": 7.11, "electron_affinity_hse06_eV": 4.89, "gap_at_face_eV": 0.65, "filled_surface_states_above_valence_top_eV": 0.95, "tensile_surface_stress_averaged_over_directions_N_per_m": 0.1, "outer_atoms_move_out_from_slab_middle_A": {"Hg": -1.11}}, "structure": {"cell": {"a": 5.8, "c": 11.644}, "sites": [["Mg", "2a", 0, 0, 0], ["Hg", "2b", 0, 0, 0.5], ["Cd", "4d", 0, 0.5, 0.25], ["S", "8i", 0.2409, 0.2409, 0.1227]], "relaxed_in": "r²SCAN+rVV10", "starting_structure": "a calculated one from the Alexandria database", "slab": {"atoms": 64, "thickness_A": 20.8, "surface_cell": {"a": 5.8, "b": 13.01, "gamma": 90.0}}}, "ground_state": {"method": "r²SCAN+rVV10", "program": "dft", "energy_above_hull_meV_per_atom": 29, "magnetic_order": "none"}, "notes_on_the_results": {"notes": ["Relaxing moves Hg atoms by up to 1.2 Å, so the values are of a face that has rearranged, and may no longer end as it was cut."]}, "run_times": {"this_property": ["The learned potential PET-OMat, first guess at the structure, which DFT may not use (8 atoms): 9 s on 4 vCPUs (AMD EPYC).", "The learned potential PET-OMat, screening and relaxations of candidate slabs, 4 runs (at most 128 atoms): from 31 s (1 face) to 3.9 min (13 faces) on 16 vCPUs (AMD EPYC), summing to 6.7 min.", "r²SCAN+rVV10 single point, 6 runs (cell with vacuum): from 18 s (40 atoms, 9 k-points) to 49 s (64 atoms, 15 k-points) on 16 vCPUs (AMD EPYC), summing to 2.8 min.", "r²SCAN+rVV10 single point, 8 runs: from 10 s (8 atoms, 54 k-points) to 52 s (16 atoms, 105 k-points) on 4 vCPUs (AMD EPYC), summing to 3.6 min.", "r²SCAN+rVV10 relaxation in a fixed cell, 6 runs (cell with vacuum): from 12 s (24 atoms, 9 k-points, 4 steps) to 60 s (64 atoms, 6 k-points, 6 steps) on 16 vCPUs, summing to 3.2 min.", "r²SCAN+rVV10 single point with band energies, 3 runs (cell with vacuum): from 38 s (40 atoms, 9 k-points, bands at 13 k-points) to 2.2 min (64 atoms, 15 k-points, bands at 18 k-points) on 16 vCPUs (AMD EPYC), summing to 3.5 min.", "r²SCAN+rVV10 single point with band energies, 2 runs (8 atoms, bands at 1 k-point): 6 s (32 k-points) and 8 s (75 k-points) on 4 vCPUs (AMD EPYC).", "HSE06 single point (8 atoms, 75 k-points): 11 s on 16 vCPUs (AMD EPYC).", "HSE06 single point, 2 runs (24 atoms, cell with vacuum): 2.5 min (4 k-points) and 4.0 min (9 k-points) on 16 vCPUs (AMD EPYC).", "HSE06 single point (48 atoms, 6 k-points, cell with vacuum): 29 min on 32 vCPUs (AMD EPYC).", "Together these used 22 vCPU-hours.", "These runs were for 3 cuts of its faces together."]}}